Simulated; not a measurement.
{"formula": "LaCuPI", "space_group": "R-3m", "property": "band gap", "method": {"name": "HSE06, without phonons or spin–orbit coupling, but for the values that name the coupling", "program": "dft", "known_error": "In our tests on 80 compounds of Cu or Ag, HSE06 missed the measured gap by 0.35 eV on average, and was usually too narrow."}, "notes": ["The change that spin–orbit coupling makes to the gap is from HSE06 made self-consistent with it.", "Coordinates of k are in the reciprocal axes of the conventional cell."], "values": {"band_gap_eV": 1.43, "gap_type": "indirect", "valence_top_at": "Γ", "conduction_bottom_at": "zone-boundary point k = (0.5, 0, 0.5)", "least_direct_gap_eV": 1.8, "least_direct_gap_at": "zone-boundary point k = (0.5, 0, 0.5)", "band_gap_with_spin_orbit_eV": 1.4, "least_direct_gap_with_spin_orbit_eV": 1.79}, "structure": {"cell": {"a": 4.157, "c": 42.266}, "sites": [["La", "6c", 0, 0, 0.0729], ["Cu", "6c", 0, 0, 0.3127], ["P", "6c", 0, 0, 0.3685], ["I", "6c", 0, 0, 0.2076]], "relaxed_in": "r²SCAN+rVV10", "starting_structure": "a calculated one from the Alexandria database"}, "ground_state": {"method": "r²SCAN+rVV10", "program": "dft", "energy_above_hull_meV_per_atom": 33, "band_gap_eV": 1.0, "band_gap_with_spin_orbit_eV": 0.97, "magnetic_order": "none"}, "run_times": {"this_property": ["HSE06 single point with band energies, 2 runs (8 atoms): 13 s (16 k-points, bands at 1 k-point) and 23 s (100 k-points, bands at 2 k-points) on 16 vCPUs.", "HSE06+SOC single point with band energies (8 atoms, 16 k-points, bands at 1 k-point): 2.0 min on 16 vCPUs (Intel Xeon).", "Together these used 42 vCPU-minutes."]}}